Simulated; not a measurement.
{"material": "amorphous SiO₂/largely crystalline HfO₂ with an oxide layer of 75% Mg and 25% Ga", "family": "dipole layers between amorphous silica and largely crystalline hafnia", "design": {"dopant": "Ga", "codopant": "Mg", "share": 75}, "added_cations_1e14_per_cm2": {"Ga": 1.81, "Mg": 5.44}, "method": "Learned potentials made this structure. NEP89 quenched the two films, and PET-MAD relaxed them, and then, with every mass set to 25 u, melted the middle of the stack at 5000 K, held it at 3200 K for 4.5 ps, cooled it to 1400 K in 9 ps and then to 100 K, and relaxed it. r²SCAN at 500 eV (PAW, Γ point, dipole correction) then relaxed it for up to 12 steps, towards 0.12 eV/Å. Atoms tagged 0 stayed where the potentials put them, and those tagged 2 moved as one body. The undoped stacks' and crystalline oxides' values were calculated beforehand in the DFT code, with the same PAW files. A threshold shift is the vacuum step of a blank, which is the same stack with a layer of HfO₂, less this stack's.", "check_against_measurements": "This method missed its check: for six elements, differences between mean shifts were 0.32 V off, where 0.25 was allowed and predicting no change gives 0.44. That supports a large change's direction, and not its size. The other quantities are unchecked. No measured shift was compared for Ga.", "limits": "There is no silicon channel, gate metal or fixed charge, and the layer was put at the interface by hand. The potentials have no explicit long-range electrostatics. PET-MAD's energies favour large dipoles more than r²SCAN's do, so it probably exaggerates differences between layers. The slab's free faces can set its gap. The melt's height is fixed by an assumed volume for each oxide, which the added thickness mostly repeats.", "note": "This is one small glass. Its step scatters from glass to glass by 0.6 to 1.2 V, depending on the layer, so only the mean of many is a prediction. A state's shares are as the DFT code divides it among the atoms, and another division would give other shares.", "zero_of_the_shifts": "The blank only adds HfO₂ to HfO₂, which should shift nothing, yet its vacuum step lies 0.26 ± 0.05 V from that of the stack with no layer, for an unknown cause. So the zero of these shifts is unsure by about that much, and those from the blank were mostly more negative than the measured ones. This layer's mean shift is negative from the blank and positive from the stack with no layer, so the calculation doesn't show which way it moves a threshold.", "threshold_shift_of_all_cells_V": {"mean": -0.257, "standard_error": 0.077, "cells": 128, "mean_from_the_stack_with_no_layer": 0.007}, "r2SCAN": {"vacuum_step_hafnia_less_silica_eV": -0.65, "slab_gap_eV": 4.197, "highest_filled_state_shares": {"O": 0.95, "Si": 0.0, "Hf": 0.03, "Mg": 0.0, "Ga": 0.01}, "lowest_empty_state_shares": {"O": 0.48, "Si": 0.04, "Hf": 0.43, "Mg": 0.03, "Ga": 0.02}, "threshold_shift_V": -0.968, "largest_force_left_eV_per_angstrom": 0.107, "dopants": {"Ga": {"effective_coordination_number": 4.06, "oxygen_bond_angstrom": 1.88, "share_of_its_oxygens_on_Si": 0.0, "share_of_its_oxygens_on_Hf": 1.0}, "Mg": {"effective_coordination_number": 3.97, "oxygen_bond_angstrom": 2.004, "share_of_its_oxygens_on_Si": 0.65, "share_of_its_oxygens_on_Hf": 0.47}}, "Si_O_Si_bridges": 40, "oxygens_on_one_Si": 16, "O_O_bonds": 0}, "structure_from_the_learned_potentials": {"cell_angstrom": [10.5, 10.5, 29.0], "elements": "O O O O O O Si Si O Si Si O Si Si O O O Si O O O O O Si O Si O O O O O O Si O O Si Si Si O Si O O O O Si O O O Si O O Si Si Si O Si O O O Si O Si O O O Si O O O Si O O O Hf O Hf O O Hf O O O O O Hf Hf O O O O O O Hf O Hf O O O O Hf O O O O O O Hf Hf Hf Hf O O Hf O O O Hf Hf O O O Hf O O O Hf Hf Hf O Hf O O O Hf Hf O O Hf O O O O O Hf Mg O O Mg O O Mg Mg O O Ga O O Mg Mg O Ga", "tags": "01001011010111000000111110000110010111011001010100001110001000111111111121122112221212221211211211112221111212112222212221212222212112111211211111111111111111111", "positions_angstrom": [[6.141, 8.973, 7.748], [2.905, 5.311, 15.385], [9.391, 1.949, 9.508], [10.166, 5.298, 6.702], [1.152, 7.799, 10.276], [6.963, 2.756, 8.861], [8.367, 3.204, 9.637], [0.238, 8.542, 14.172], [1.742, 6.793, 5.93], [4.382, 8.689, 10.89], [8.683, 5.002, 7.308], [8.682, 0.567, 11.532], [6.239, 5.425, 12.937], [5.086, 8.915, 15.714], [5.403, 3.307, 6.903], [3.148, 7.397, 8.107], [1.824, 9.548, 8.431], [3.17, 6.574, 6.702], [3.683, 3.306, 8.881], [4.172, 9.455, 9.498], [5.451, 6.865, 13.227], [7.274, 2.09, 13.271], [9.834, 6.055, 12.096], [2.974, 3.39, 10.359], [4.501, 7.123, 10.578], [0.199, 6.823, 6.453], [8.494, 9.266, 7.024], [4.538, 7.1, 5.974], [6.724, 8.22, 5.453], [3.249, 2.19, 11.454], [1.52, 3.985, 10.442], [7.877, 6.436, 7.087], [0.592, 8.653, 9.018], [1.733, 4.058, 13.504], [10.077, 9.801, 9.502], [9.023, 0.428, 9.954], [1.704, 8.02, 11.767], [6.309, 8.272, 13.041], [7.638, 0.006, 9.262], [8.803, 6.64, 13.099], [6.18, 8.995, 14.465], [3.407, 5.007, 6.954], [8.854, 4.558, 8.882], [2.184, 6.679, 12.483], [5.357, 8.448, 6.391], [5.334, 4.293, 13.617], [4.016, 9.436, 6.733], [5.606, 9.155, 11.851], [8.147, 7.855, 6.242], [7.968, 3.675, 6.623], [6.979, 1.038, 6.915], [7.304, 10.127, 7.736], [0.163, 1.048, 14.3], [5.051, 5.614, 10.377], [7.834, 7.908, 12.638], [4.506, 4.257, 7.87], [0.11, 7.644, 7.854], [5.345, 5.358, 8.783], [7.7, 5.545, 13.653], [3.329, 9.028, 8.182], [9.567, 7.525, 5.474], [6.842, 2.643, 7.251], [8.331, 3.264, 11.273], [9.932, 1.982, 13.202], [3.027, 9.083, 11.798], [8.539, 2.004, 12.314], [3.985, 4.584, 11.063], [4.31, 7.454, 15.732], [6.378, 5.406, 11.306], [1.672, 4.284, 15.11], [0.552, 8.781, 12.608], [1.923, 2.868, 15.905], [10.307, 3.64, 23.545], [4.949, 1.178, 19.316], [10.297, 2.734, 19.466], [10.305, 10.33, 22.02], [5.055, 9.212, 21.732], [8.454, 8.608, 16.407], [4.824, 6.483, 19.382], [5.055, 6.49, 21.533], [5.056, 3.96, 21.723], [6.803, 3.64, 23.542], [8.619, 0.146, 17.996], [8.555, 9.215, 21.727], [1.912, 3.066, 19.722], [6.805, 5.078, 22.013], [10.308, 6.446, 23.485], [10.303, 1.196, 23.497], [7.0, 5.137, 19.838], [1.554, 9.21, 21.728], [8.435, 5.454, 17.522], [3.165, 5.146, 19.975], [1.554, 7.738, 23.117], [3.264, 10.451, 19.848], [0.149, 3.115, 17.268], [8.556, 3.965, 21.731], [10.138, 1.503, 15.793], [3.898, 9.949, 15.384], [0.232, 4.704, 15.828], [8.561, 0.086, 16.059], [5.063, 1.239, 21.536], [8.555, 6.492, 21.53], [3.302, 8.886, 23.547], [6.9, 0.92, 15.686], [3.186, 7.393, 18.661], [10.41, 0.003, 19.889], [2.865, 0.987, 16.282], [1.555, 2.491, 23.122], [7.319, 8.985, 18.461], [5.054, 7.739, 23.12], [10.247, 5.531, 19.947], [4.144, 1.913, 14.176], [10.307, 5.076, 22.014], [3.306, 6.443, 23.489], [1.56, 6.487, 21.531], [10.303, 8.887, 23.544], [3.305, 10.324, 22.019], [8.665, 1.562, 19.409], [6.804, 6.446, 23.488], [6.806, 8.888, 23.546], [8.556, 1.245, 21.536], [6.977, 4.048, 17.95], [1.557, 3.958, 21.727], [0.796, 7.094, 17.565], [3.306, 3.637, 23.544], [3.306, 5.076, 22.014], [8.554, 7.742, 23.115], [5.057, 2.492, 23.118], [3.308, 1.195, 23.488], [5.982, 2.376, 14.735], [1.551, 1.238, 21.539], [5.323, 5.377, 17.862], [5.859, 9.134, 17.109], [6.805, 10.33, 22.021], [9.506, 6.906, 16.776], [8.663, 2.81, 17.582], [1.637, 1.766, 18.116], [8.556, 2.492, 23.122], [9.929, 9.988, 14.461], [6.778, 10.45, 19.827], [6.81, 1.198, 23.496], [6.711, 2.428, 19.165], [1.705, 0.736, 14.154], [1.547, 6.217, 19.252], [0.956, 5.045, 11.945], [1.52, 8.133, 15.02], [9.64, 7.303, 14.438], [2.986, 6.942, 14.275], [4.422, 1.338, 17.383], [1.457, 4.42, 18.279], [3.609, 3.513, 12.972], [3.157, 0.741, 12.844], [6.302, 7.733, 19.513], [8.903, 7.698, 18.677], [1.547, 0.034, 19.025], [3.767, 2.659, 19.729], [6.109, 3.794, 16.114], [2.428, 8.124, 16.883], [4.739, 5.361, 16.044], [1.923, 9.952, 17.292], [8.518, 6.198, 19.639]]}, "structure_after_r2SCAN": {"cell_angstrom": [10.5, 10.5, 29.0], "elements": "O O O O O O Si Si O Si Si O Si Si O O O Si O O O O O Si O Si O O O O O O Si O O Si Si Si O Si O O O O Si O O O Si O O Si Si Si O Si O O O Si O Si O O O Si O O O Si O O O Hf O Hf O O Hf O O O O O Hf Hf O O O O O O Hf O Hf O O O O Hf O O O O O O Hf Hf Hf Hf O O Hf O O O Hf Hf O O O Hf O O O Hf Hf Hf O Hf O O O Hf Hf O O Hf O O O O O Hf Mg O O Mg O O Mg Mg O O Ga O O Mg Mg O Ga", "tags": "01001011010111000000111110000110010111011001010100001110001000111111111121122112221212221211211211112221111212112222212221212222212112111211211111111111111111111", "positions_angstrom": [[6.141, 8.973, 7.748], [2.918, 5.526, 15.313], [9.391, 1.949, 9.508], [10.166, 5.298, 6.702], [1.169, 7.814, 10.272], [6.963, 2.756, 8.861], [8.365, 3.203, 9.628], [0.238, 8.78, 14.123], [1.742, 6.793, 5.93], [4.386, 8.728, 10.901], [8.683, 5.002, 7.308], [8.661, 0.618, 11.54], [6.315, 5.566, 12.894], [5.065, 9.179, 15.644], [5.403, 3.307, 6.903], [3.148, 7.397, 8.107], [1.824, 9.548, 8.431], [3.17, 6.574, 6.702], [3.683, 3.306, 8.881], [4.172, 9.455, 9.498], [5.53, 6.994, 13.224], [7.314, 2.156, 13.321], [9.884, 6.242, 12.069], [2.997, 3.434, 10.375], [4.518, 7.168, 10.579], [0.199, 6.823, 6.453], [8.494, 9.266, 7.024], [4.538, 7.1, 5.974], [6.724, 8.22, 5.453], [3.301, 2.274, 11.5], [1.541, 4.027, 10.453], [7.877, 6.436, 7.087], [0.592, 8.653, 9.018], [1.732, 4.198, 13.482], [10.077, 9.801, 9.502], [9.021, 0.43, 9.968], [1.692, 8.101, 11.763], [6.345, 8.42, 13.02], [7.638, 0.006, 9.262], [8.851, 6.819, 13.073], [6.183, 9.196, 14.412], [3.407, 5.007, 6.954], [8.854, 4.558, 8.882], [2.153, 6.778, 12.514], [5.357, 8.448, 6.391], [5.416, 4.408, 13.518], [4.016, 9.436, 6.733], [5.619, 9.251, 11.812], [8.147, 7.855, 6.242], [7.968, 3.675, 6.623], [6.979, 1.038, 6.915], [7.304, 10.127, 7.736], [0.179, 1.278, 14.269], [5.075, 5.67, 10.367], [7.869, 8.072, 12.606], [4.506, 4.257, 7.87], [0.11, 7.644, 7.854], [5.345, 5.358, 8.783], [7.773, 5.694, 13.609], [3.329, 9.028, 8.182], [9.567, 7.525, 5.474], [6.842, 2.643, 7.251], [8.292, 3.308, 11.249], [9.965, 2.138, 13.106], [3.039, 9.114, 11.797], [8.529, 2.07, 12.305], [4.001, 4.653, 11.044], [4.278, 7.727, 15.682], [6.425, 5.521, 11.264], [1.674, 4.502, 15.07], [0.555, 8.948, 12.55], [1.925, 3.12, 15.906], [10.281, 3.971, 23.503], [4.927, 1.506, 19.283], [10.257, 3.034, 19.422], [10.279, 10.662, 21.978], [5.029, 9.543, 21.691], [8.412, 8.912, 16.338], [4.783, 6.796, 19.344], [5.028, 6.821, 21.491], [5.03, 4.292, 21.681], [6.777, 3.972, 23.501], [8.593, 0.447, 17.941], [8.529, 9.547, 21.685], [1.876, 3.346, 19.705], [6.779, 5.41, 21.972], [10.282, 6.778, 23.443], [10.277, 1.528, 23.455], [6.982, 5.463, 19.794], [1.528, 9.542, 21.686], [8.392, 5.769, 17.442], [3.142, 5.475, 19.935], [1.528, 8.069, 23.075], [3.248, 10.77, 19.808], [0.129, 3.404, 17.238], [8.53, 4.297, 21.689], [10.112, 1.784, 15.723], [3.912, 10.238, 15.254], [0.239, 4.941, 15.768], [8.539, 0.38, 16.01], [5.037, 1.571, 21.494], [8.529, 6.824, 21.489], [3.276, 9.218, 23.505], [6.843, 1.18, 15.763], [3.154, 7.705, 18.613], [10.392, 0.3, 19.846], [2.877, 1.27, 16.239], [1.529, 2.823, 23.08], [7.262, 9.306, 18.402], [5.028, 8.071, 23.078], [10.212, 5.863, 19.895], [4.134, 2.182, 14.26], [10.281, 5.408, 21.972], [3.28, 6.775, 23.447], [1.534, 6.819, 21.489], [10.277, 9.219, 23.502], [3.279, 10.656, 21.977], [8.624, 1.866, 19.357], [6.778, 6.778, 23.446], [6.779, 9.22, 23.504], [8.53, 1.576, 21.494], [6.958, 4.364, 17.915], [1.531, 4.29, 21.685], [0.76, 7.385, 17.519], [3.28, 3.969, 23.502], [3.28, 5.408, 21.972], [8.528, 8.074, 23.074], [5.031, 2.824, 23.076], [3.282, 1.527, 23.446], [5.994, 2.627, 14.752], [1.525, 1.57, 21.497], [5.286, 5.666, 17.844], [5.797, 9.413, 17.056], [6.779, 10.662, 21.979], [9.464, 7.227, 16.749], [8.637, 3.119, 17.54], [1.608, 2.053, 18.091], [8.53, 2.824, 23.08], [9.95, 10.222, 14.419], [6.756, 10.77, 19.779], [6.784, 1.529, 23.454], [6.682, 2.756, 19.133], [1.722, 0.973, 14.166], [1.518, 6.512, 19.206], [0.955, 5.14, 11.914], [1.525, 8.4, 14.973], [9.652, 7.53, 14.406], [2.958, 7.173, 14.26], [4.415, 1.635, 17.351], [1.426, 4.71, 18.26], [3.62, 3.702, 12.974], [3.246, 0.912, 12.967], [6.261, 8.048, 19.454], [8.853, 8.021, 18.625], [1.53, 0.328, 18.983], [3.738, 2.978, 19.694], [6.098, 4.099, 16.076], [2.396, 8.403, 16.85], [4.719, 5.652, 16.035], [1.935, 10.237, 17.251], [8.487, 6.534, 19.606]]}, "run_times": ["melt and quench of 2 cells with the learned potential PET-MAD, 64 runs (161 atoms): 2,047 to 5,762 s each on 4 vCPUs (AMD EPYC, Intel Xeon).", "r²SCAN relaxation, 128 runs (161 atoms): 95 to 1,109 s each on 16 vCPUs (AMD EPYC, Intel Xeon).", "HSE06 single point, 4 runs (161 atoms): 437 to 727 s each on 16 vCPUs (AMD EPYC, Intel Xeon)."]}